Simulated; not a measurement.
{"formula": "YNiSi", "space_group": "I4_1md", "property": "orbital make-up of the electronic states", "method": {"name": "r²SCAN, with Löwdin's projections of the states", "program": "our DFT code", "known_error": "In our tests on 61 crystals, our DFT code and VASP agreed within 0.05 eV on a centre and 1 point on a share nine times in ten, but another choice of orbitals often changes a share by 10 to 60% of itself, and typically moves a centre by 0.1 eV, or by 0.3 for an early metal's d and 0.7 for a metal's p."}, "notes": ["Our DFT code projects the states on free atoms' orbitals, made orthogonal by Löwdin's method, and our own script averages over energy, so counts and shares are approximate.", "A shell's centre is the mean energy of the middle 80% of its filled states, over all its element's atoms, and its marks are the means around their 10% and 90% points. Its count includes its share of the bonds, so a formally empty shell has one too.", "Energies are from the Fermi level, and states are counted down to −12 eV, or −17 for Y 4d and Si 3p. A shell may have gaps between its marks, so its centre is a mean and needn't be a level. Weight in a distant band can pull a mark far out, and the centre too.", "Densities of states are of both spins, and are converged to about 5%, except beside narrow peaks and in dips. Those at the Fermi level are averaged over about 0.1 eV, so beside a steep edge they take in its tail.", "The rest of the states lies in shells that aren't named, such as most elements' outer s, or in no orbital, as between the atoms. Most metals' empty p shells aren't projected on, so their neighbours' counts and shares take in part of that weight.", "The d shell of Y is wide enough to take in part of the neighbours' states, so its weight in the filled states and at the Fermi level can be too high."], "values": {"filled_shells": {"Y 4d": {"electrons_per_atom": 2.1, "centre_eV": -2.46, "lower_mark_eV": -6.9, "upper_mark_eV": -0.3}, "Ni 3d": {"electrons_per_atom": 8.9, "centre_eV": -2.06, "lower_mark_eV": -3.3, "upper_mark_eV": -1.0}, "Si 3p": {"electrons_per_atom": 3.2, "centre_eV": -2.72, "lower_mark_eV": -4.6, "upper_mark_eV": -0.5}}, "states_at_the_fermi_level_per_eV_per_atom": 0.62, "mean_states_per_eV_per_atom_in_ranges_from_the_fermi_level": {"−1.5 to 0 eV": 0.83, "−0.3 to 0 eV": 0.71, "0 to 0.3 eV": 0.62, "0 to 1.5 eV": 0.56}, "shares_at_the_fermi_level_percent": {"Y 4d": 35, "Ni 3d": 28, "Si 3p": 26, "the rest": 11}, "states_at_the_fermi_level_per_eV_per_atom_of_its_element": {"Y 4d": 0.66, "Ni 3d": 0.53, "Si 3p": 0.49}}, "structure": {"cell": {"a": 3.997, "c": 13.545}, "sites": [["Y", "4a", 0, 0, 0], ["Ni", "4a", 0, 0, 0.4127], ["Si", "4a", 0, 0, 0.5816]], "relaxed_in": "r²SCAN", "starting_structure": "a calculated one from the Alexandria database"}, "ground_state": {"method": "r²SCAN", "program": "our DFT code", "energy_above_hull_meV_per_atom": 0, "magnetic_order": "none"}, "notes_on_the_results": {"notes": ["Within 1.5 eV of the Fermi level the density of states, per eV and atom and averaged over about 0.1 eV, is highest (1.34) at the lower end of that range. Within 1.5 eV of the Fermi level it is lowest (0.31) at the upper end of that range."]}, "run_times": {"this_property": ["Our DFT code, r²SCAN single point with density of states (6 atoms, 9×9×9 k-mesh, 17×17×17 k-mesh for the density of states): 18 s on 16 vCPUs (AMD EPYC)."]}}